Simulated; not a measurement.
{"formula": "HfZr4N5", "space_group": "I4/m", "property": "relaxed structure and formation energy", "method": {"name": "r²SCAN", "program": "dft", "known_error": "On compounds other than oxides and halides in our tests, it missed measured formation enthalpies by 0.06 eV per atom and volumes by 1.6% on average. Its competing phases and elements may have used any of our builds. Put on one zero, their energies agreed within 0.13 meV per atom in nine of ten, but about one magnetic run in fifty ended in another state."}, "notes": ["A learned potential took the relaxation's first steps, and DFT finished it. No distortion of lower symmetry was looked for, except any that an order of spins or orbitals brings, so the crystal may be unstable against one.", "The values with spin–orbit coupling rest on a further run, with no atom moved. All the others leave it out.", "The hull is built from a list of measured and predicted phases of these elements, in the same method. Most of those were relaxed by a learned potential and then loosely by DFT, which in a few left the potential's cell as it was.", "In our tests the cohesive energies of 22 transition metals missed by 0.4 eV per atom on average, and a compound carries its elements' errors in proportion.", "The states at the Fermi level are averaged over about 0.1 eV.", "A label such as N1 counts that element's sites, in the structure's order.", "The formation energy is relative to hcp Hf, ω-Zr (lower in r²SCAN than its usual form) and N₂ molecules.", "Our list of phases has no other structure of this formula, so none was compared."], "values": {"formation_energy_eV_per_atom": -1.929, "energy_above_hull_meV_per_atom": 30, "cohesive_energy_eV_per_atom": 7.24, "band_gap_eV": 0.0, "states_at_fermi_level_per_eV_per_atom": 0.32, "unenhanced_sommerfeld_coefficient_mJ_per_K2_per_mol_of_atoms": 0.75, "density_g_per_cm3": 8.51, "volume_Å3_per_atom": 11.97, "magnetic_order": "none", "formation_energy_with_spin_orbit_eV_per_atom": -1.928, "band_gap_with_spin_orbit_eV": 0.0, "states_at_fermi_level_with_spin_orbit_per_eV_per_atom": 0.32, "dimensions_of_bonding": 3, "is_polar": false, "nearest_neighbours_Å": {"Hf–N": 2.25, "Zr–N": 2.28}, "neighbours": {"Hf": "6 N (4 at 2.25 and 2 at 2.28 Å) and 12 Zr (8 at 3.23 and 4 at 3.25 Å) [HfN₆ octahedron]", "Zr": "6 N (3 at 2.28, 2 at 2.30 and 1 at 2.32 Å), 9 Zr (7 at 3.23 and 2 at 3.25 Å) and 3 Hf (2 at 3.23 and 1 at 3.25 Å) [ZrN₆ octahedron]", "N1": "4 Zr at 2.28 Å and 2 Hf at 2.28 Å", "N2": "1 Hf at 2.25 Å and 5 Zr (2 at 2.28, 2 at 2.30 and 1 at 2.32 Å)"}, "lowest_mixture_of_other_formulas": [{"formula": "ZrN", "space_group": "P6_3/mmc", "share_of_atoms": 0.6, "formation_energy_eV_per_atom": -1.953, "structure_is_from": "our own calculations"}, {"formula": "HfZrN2", "space_group": "P6_3/mmc", "share_of_atoms": 0.4, "formation_energy_eV_per_atom": -1.97, "structure_is_from": "Alexandria"}], "energy_above_that_mixture_meV_per_atom": 30}, "structure": {"cell": {"a": 7.237, "c": 4.569}, "sites": [["Hf", "2a", 0, 0, 0], ["Zr", "8h", 0.2002, 0.4019, 0], ["N", "2b", 0, 0, 0.5], ["N", "8h", 0.0984, 0.7056, 0]], "relaxed_in": "r²SCAN", "before_relaxation": {"source": "a calculated one from the Alexandria database", "space_group": "I4/m", "cell": {"a": 7.268, "c": 4.612}, "sites": [["Hf", "2a", 0, 0, 0], ["Zr", "8h", 0.1993, 0.4017, 0], ["N", "2b", 0, 0, 0.5], ["N", "8h", 0.0984, 0.707, 0]]}}, "notes_on_the_results": {"notes": ["Through its 6 N, Hf shares edges with 12 Zr, and corners with 2 Hf (Hf–N–Hf 180°) and 4 Zr. Through its 6 N, Zr shares edges with 3 Hf and 9 Zr, and corners with 1 Hf and 5 Zr (Zr–N–Zr 177 to 180°).", "The ZrN in the mixture lies 16 meV per atom below a measured form, which is in space group Fm-3m (COD 1538058).", "The relaxed crystal is itself among the listed phases, one from Alexandria.", "No lower state came from starting with parallel spins."]}, "run_times": {"relaxation_and_ground_state": ["The learned potential PET-MAD, first guess at the structure, which DFT may not use (10 atoms): 13 s on 4 vCPUs (AMD EPYC).", "r²SCAN single point, 5 runs (10 atoms): from 6 s (96 k-points, spin-polarised) to 10 s (256 k-points, spin-polarised, light settings) on 4 vCPUs (Intel Xeon 6975P-C), summing to 42 s.", "r²SCAN relaxation (10 atoms, 320 k-points, 5 steps): 17 s on 4 vCPUs (Intel Xeon Platinum 8488C).", "r²SCAN single point with band energies (10 atoms, 360 k-points, bands at 282 k-points): 29 s on 4 vCPUs (Intel Xeon 6975P-C).", "r²SCAN single point with density of states (10 atoms, 192 k-points, 1,536-point k-mesh for the density of states): 17 s on 4 vCPUs (AMD EPYC).", "r²SCAN+SOC single point with density of states (10 atoms, 192 k-points, 1,536-point k-mesh for the density of states): 13 s on 16 vCPUs (AMD EPYC).", "Together these used 11 vCPU-minutes."]}}